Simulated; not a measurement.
{"formula": "Na2BaFeV2O8", "space_group": "C2/m", "property": "relaxed structure and formation energy", "method": {"name": "r²SCAN+U (U = 2.5 eV on Fe and 1 eV on V)", "program": "dft", "known_error": "On oxides and halides with a U in our tests, it missed measured formation enthalpies by 0.03 eV per atom and volumes by 1% on average. Its competing phases and elements may have used one too. Put on one zero, their energies agreed within 0.13 meV per atom in nine of ten, but about one magnetic run in fifty ended in another state."}, "notes": ["A learned potential took the relaxation's first steps, and DFT finished it. No distortion of lower symmetry was looked for, except any that an order of spins or orbitals brings, so the crystal may be unstable against one.", "The hull is built from a list of measured and predicted phases of these elements, in the same method. Most of those were relaxed by a learned potential and then loosely by DFT, which in a few left the potential's cell as it was.", "The energies of the metals with a U, and of O₂, F₂ and Cl₂, each have a shift that is fitted to measured formation enthalpies.", "A label such as O1 counts that element's sites, in the structure's order.", "The formation energy is relative to bcc Na, bcc Ba, Fe's fitted energy, V's fitted energy and O₂'s fitted energy.", "Our list of phases has no other structure of this formula, so none was compared.", "In our tests on oxides, the gap in r²SCAN with a U missed measured ones by 0.5 eV on average, and was about as often too wide as too narrow.", "r²SCAN+U can choose the wrong magnetic order, or give one to a crystal that really has none.", "With a U, an order of the d orbitals can distort a crystal far more than it really does."], "caution": "Some of these results are doubtful; see the notes after them.", "values": {"formation_energy_eV_per_atom": -2.473, "energy_above_hull_meV_per_atom": 0, "band_gap_eV": 1.65, "gap_is_direct": false, "least_direct_gap_eV": 1.73, "density_g_per_cm3": 4.06, "volume_Å3_per_atom": 13.71, "magnetic_order": "ferromagnetic", "kind_of_order_is_decided_in_this_method": false, "net_moment_μB_per_formula_unit": 4.0, "dimensions_of_bonding": 3, "is_polar": false, "nearest_neighbours_Å": {"V–O": 1.69, "Fe–O": 2.08, "Na–O": 2.3, "Ba–O": 2.76}, "neighbours": {"Na": "10 O (1 at 2.30 and 9 at 2.79 to 2.96 Å)", "Ba": "12 O (6 at 2.76 to 2.77 and 6 at 3.22 to 3.27 Å)", "Fe": "6 O (4 at 2.08 and 2 at 2.12 Å) [FeO₆ octahedron, angles 85 to 95°]", "V": "4 O (1 at 1.69, 1 at 1.71 and 2 at 1.72 Å) [VO₄ tetrahedron]", "O1 and O3": "1 V at 1.71 to 1.72 Å, 1 Fe at 2.08 to 2.12 Å (V–O–Fe 162 to 163°), 1 Ba at 2.76 to 2.77 Å and 3 Na at 2.79 to 2.96 Å", "O2": "1 V at 1.69 Å, 1 Na at 2.30 Å and 3 Ba (2 at 3.22 and 1 at 3.27 Å)"}, "shortest_distances_of_other_pairs_Å": {"Na–V": 3.07, "Na–Fe": 3.41, "Ba–Fe": 3.53, "Ba–V": 3.6, "Fe–V": 3.76, "Na–Na": 3.93, "Na–Ba": 4.0}, "lowest_mixture_of_other_formulas": [{"formula": "Ba3V2O8", "space_group": "R-3m", "share_of_atoms": 0.309, "formation_energy_eV_per_atom": -3.077, "structure_is_from": "the Materials Project"}, {"formula": "Na3VO4", "space_group": "Pmn2_1", "share_of_atoms": 0.286, "formation_energy_eV_per_atom": -2.288, "structure_is_from": "the Materials Project"}, {"formula": "Na3V5O12", "space_group": "Ia-3d", "share_of_atoms": 0.238, "formation_energy_eV_per_atom": -2.457, "structure_is_from": "Alexandria"}, {"formula": "Fe3O4", "space_group": "Imma", "share_of_atoms": 0.167, "formation_energy_eV_per_atom": -1.65, "structure_is_from": "the Materials Project"}], "energy_above_that_mixture_meV_per_atom": -7}, "measured": ["Measured at an unlisted temperature, in space group P-3m1: a = 5.573 Å and c = 7.103 Å (Sanjeewa et al., Journal of Solid State Chemistry, 2015; COD 1561566). The relaxed volume is 0.5% larger. The relaxed crystal is less symmetric than the measured one: its cell's shape differs by strains of up to 1.0%, and its atoms are displaced by up to 0.07 Å.", "Measured on BaNa2V2FeO8 (P-3m1): volume 13.65 Å³/atom (293 K, diffraction)."], "structure": {"cell": {"a": 9.767, "b": 5.564, "c": 7.066, "beta": 90.02}, "sites": [["Na", "4i", 0.3366, 0, 0.6624], ["Ba", "2a", 0, 0, 0], ["Fe", "2c", 0, 0, 0.5], ["V", "4i", 0.333, 0, 0.2273], ["O", "4i", 0.1692, 0, 0.3132], ["O", "4i", 0.335, 0, 0.9883], ["O", "8j", 0.085, 0.2517, 0.683]], "relaxed_in": "r²SCAN+U (U = 2.5 eV on Fe and 1 eV on V)", "before_relaxation": {"source": "a measured one from the Crystallography Open Database", "space_group": "P-3m1", "cell": {"a": 5.573, "c": 7.103}, "sites": [["Na", "2d", "1/3", "2/3", 0.3316], ["Ba", "1a", 0, 0, 0], ["Fe", "1b", 0, 0, 0.5], ["V", "2d", "1/3", "2/3", 0.7663], ["O", "2d", "1/3", "2/3", 0.0018], ["O", "6i", 0.1697, 0.8303, 0.6832]]}}, "notes_on_the_results": {"notes": ["Another state ties with parallel spins, which are shown by convention.", "The crystal's structure is within 0.1 Å of space group P-3m1.", "The crystal's relaxation began in space group P-3m1 with 14 atoms in the primitive cell, and didn't keep that symmetry.", "Through its 10 O, Na shares faces with 3 Na, 3 Ba, 3 Fe and 1 V, edges with 3 V, and corners with 6 Na, 3 Ba and 1 V. Through its 12 O, Ba shares faces with 6 Na and 2 Fe, edges with 6 Ba and 6 V, and corners with 6 Na. Through its 6 O, Fe shares faces with 6 Na and 2 Ba, and corners with 6 V. Through its 4 O, V shares a face with 1 Na, edges with 3 Na and 3 Ba, and corners with 1 Na and 3 Fe.", "The magnetic order is undecided, since the lowest states are too close to rank with confidence.", "The gap depends on the order: in r²SCAN+U and on the same k-points, another state, with opposed spins and no net moment, has a gap that is 0.07 eV wider.", "Occupations of the d shells' natural orbitals, out of 1 for each spin, with U = 2.5 eV on Fe and 1 eV on V: Fe, majority 1.00, 0.99 × 2, 0.98 × 2 and minority 0.96, 0.11, 0.10, 0.04 × 2; V, majority 0.36 × 3, 0.30 × 2 and minority 0.35, 0.34 × 2, 0.31, 0.29.", "The electrons with a U may settle in several states, and this is the lowest that a search found in this cell. The orbitals with a U have less symmetry than the starting structure, and the atoms were free to follow.", "The band gap is indirect, from the zone-boundary point k = (1, 0, −0.5) to Γ. Both edges of the gap belong to the minority spin. The least direct gap within one spin lies at the zone-boundary point k = (1, 0, −0.5). Here k is in the reciprocal axes of the conventional cell."]}, "run_times": {"relaxation_and_ground_state": ["r²SCAN+U single point (14 atoms, 4×4×4 k-mesh, spin-polarised): 23 s on 4 vCPUs (AMD EPYC).", "r²SCAN+U search for the lowest filling of the orbitals, 3 runs (14 atoms, 18 k-points, spin-polarised, light settings): 11 s to 2.5 min each on 4 vCPUs (AMD EPYC), summing to 3.5 min.", "r²SCAN+U single point, 15 runs (14 atoms): from 8 s (48 k-points, light settings) to 31 s (4×4×4 k-mesh, spin-polarised) on 4 vCPUs (AMD EPYC), summing to 4.3 min.", "r²SCAN+U single point, 5 runs (28 atoms, spin-polarised, light settings): from 9 s (30 k-points) to 15 s (24 k-points) on 16 vCPUs (AMD EPYC), summing to 57 s.", "r²SCAN+U relaxation, 6 runs (spin-polarised): from 14 s (14 atoms, 4×4×4 k-mesh, 5 steps) to 28 s (28 atoms, 120 k-points, 2 steps) on 16 vCPUs (AMD EPYC), summing to 2.0 min.", "r²SCAN+U single point with band energies, 2 runs (14 atoms, 240 k-points, spin-polarised): 16 s (bands at 16 k-points) and 18 s (bands at 87 k-points) on 16 vCPUs (AMD EPYC).", "Together these used 90 vCPU-minutes."]}}